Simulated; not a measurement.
{"material": "amorphous SiO₂/largely crystalline HfO₂ with an oxide layer of 50% Dy and 50% Sn", "family": "dipole layers between amorphous silica and largely crystalline hafnia", "design": {"dopant": "Sn", "codopant": "Dy", "share": 50}, "added_cations_1e14_per_cm2": {"Dy": 3.63, "Sn": 3.63}, "method": "Learned potentials made this structure. NEP89 quenched the two films, and PET-MAD relaxed them, and then, with every mass set to 25 u, melted the middle of the stack at 5000 K, held it at 3200 K for 4.5 ps, cooled it to 1400 K in 9 ps and then to 100 K, and relaxed it. r²SCAN in our DFT code at 500 eV (PAW, Γ point, dipole correction) then relaxed it for up to 12 steps, towards 0.12 eV/Å. Atoms tagged 0 stayed where the potentials put them, and those tagged 2 moved as one body. The undoped stacks' and crystalline oxides' values were calculated beforehand in our DFT code, with the same PAW files. A threshold shift is the vacuum step of a blank, which is the same stack with a layer of HfO₂, less this stack's. The learned potential is poor for open 4f shells, so it melted Y in place of Dy, and only the DFT relaxation tells the two apart. There Dy is trivalent, with its 4f electrons held in the core, so their levels are left out of the gap.", "check_against_measurements": "This method missed its check: for six elements, differences between mean shifts were 0.32 V off, where 0.25 was allowed and predicting no change gives 0.44. That supports a large change's direction, and not its size. The other quantities are unchecked. Measured with Dy alone, in other stacks: about −0.25 V from a 1 nm cap, of which an unknown share reached the interface (Van Elshocht et al., Journal of Vacuum Science and Technology B 27, 209, 2009). No measured shift was compared for Sn.", "limits": "There is no silicon channel, gate metal or fixed charge, and the layer was put at the interface by hand. The potentials have no explicit long-range electrostatics. PET-MAD's energies favour large dipoles more than r²SCAN's do, so it probably exaggerates differences between layers. The slab's free faces can set its gap. The melt's height is fixed by an assumed volume for each oxide, which the added thickness mostly repeats.", "note": "This is one small glass. Its step scatters from glass to glass by 0.6 to 1.2 V, depending on the layer, so only the mean of many is a prediction. A state's shares are as our DFT code divides it among the atoms, and another division would give other shares.", "caution": "Some of these results are doubtful; see the notes after them.", "zero_of_the_shifts": "The blank only adds HfO₂ to HfO₂, which should shift nothing, yet its vacuum step lies 0.26 ± 0.05 V from that of the stack with no layer, for an unknown cause. So the zero of these shifts is unsure by about that much, and those from the blank were mostly more negative than the measured ones. This layer's mean shift is negative from the blank and positive from the stack with no layer, so the calculation doesn't show which way it moves a threshold.", "threshold_shift_of_all_cells_V": {"mean": -0.231, "standard_error": 0.069, "cells": 121, "mean_from_the_stack_with_no_layer": 0.03}, "r2SCAN": {"vacuum_step_hafnia_less_silica_eV": -2.032, "slab_gap_eV": 3.145, "highest_filled_state_shares": {"O": 0.95, "Si": 0.03, "Hf": 0.0, "Sn": 0.0, "Dy": 0.01}, "lowest_empty_state_shares": {"O": 0.58, "Si": 0.01, "Hf": 0.12, "Sn": 0.28, "Dy": 0.02}, "threshold_shift_V": 0.406, "largest_force_left_eV_per_angstrom": 0.043, "dopants": {"Dy": {"effective_coordination_number": 5.56, "oxygen_bond_angstrom": 2.271, "share_of_its_oxygens_on_Si": 0.38, "share_of_its_oxygens_on_Hf": 0.75}, "Sn": {"effective_coordination_number": 5.18, "oxygen_bond_angstrom": 2.045, "share_of_its_oxygens_on_Si": 0.05, "share_of_its_oxygens_on_Hf": 0.95}}, "Si_O_Si_bridges": 42, "oxygens_on_one_Si": 12, "O_O_bonds": 0}, "structure_from_the_learned_potentials": {"cell_angstrom": [10.5, 10.5, 29.0], "elements": "O Si O O O O O O O O O O O Si Si Si O O Si Si O O O O Si Si O Si Si O Si O Si O O O O Si O Si Si O O O Si O O O O O Si O O O O O O O Si O Si O Si O O Si Si Si Si O O O O Hf O O O Hf O O O Hf O O Hf O O Hf Hf O O Hf O O O O Hf O O O O Hf Hf O Hf O Hf Hf O Hf O O O Hf O O Hf O O Hf O O O Hf Hf O Hf O O O O Hf Hf O O Hf O O O O O Hf O O O Sn O O Dy Dy O O O Dy Sn Sn O O Dy O O O O Sn O O", "tags": "1001100011101111001100100000111001101100011111010110100111100001110011001211212221112211222111111221212222212112122211212211211122122112211122211111111111111111111111", "positions_angstrom": [[8.349, 0.21, 14.937], [8.002, 7.991, 5.959], [7.133, 3.147, 7.33], [7.903, 6.594, 9.5], [1.194, 6.584, 10.603], [8.863, 3.274, 5.422], [6.727, 7.056, 5.573], [1.797, 2.548, 8.409], [2.53, 8.658, 12.842], [9.105, 4.098, 18.21], [0.251, 1.389, 16.838], [3.029, 1.208, 6.495], [10.015, 0.058, 12.067], [5.173, 0.387, 11.674], [5.677, 2.214, 15.825], [5.413, 4.336, 13.966], [7.755, 9.486, 5.298], [6.931, 1.698, 5.073], [4.47, 5.459, 11.475], [2.737, 9.36, 11.435], [6.109, 5.636, 7.705], [7.339, 0.576, 7.434], [9.843, 5.438, 12.344], [2.779, 5.827, 8.311], [5.842, 5.8, 6.118], [6.678, 1.872, 8.201], [9.803, 2.257, 7.878], [6.895, 0.259, 5.875], [4.779, 9.092, 9.408], [1.529, 6.024, 13.309], [0.552, 6.525, 12.099], [10.271, 7.116, 8.09], [10.006, 3.238, 6.56], [1.327, 9.537, 10.622], [7.366, 4.129, 11.512], [5.298, 10.439, 5.877], [5.631, 5.661, 10.329], [7.132, 2.581, 11.226], [10.113, 4.796, 7.005], [2.876, 5.554, 6.711], [8.895, 7.682, 8.749], [7.247, 2.17, 9.649], [8.313, 1.837, 12.035], [5.672, 10.128, 10.289], [10.343, 9.247, 11.172], [0.685, 4.384, 9.506], [8.03, 8.326, 7.544], [3.127, 4.972, 10.713], [1.516, 6.285, 6.126], [3.541, 0.287, 11.608], [9.917, 1.704, 11.971], [4.183, 9.732, 8.043], [5.713, 1.898, 11.631], [0.881, 2.665, 5.91], [4.234, 6.1, 5.988], [9.357, 8.747, 9.934], [2.944, 10.282, 16.762], [3.62, 8.495, 10.348], [1.941, 5.426, 9.704], [3.01, 3.944, 6.518], [10.464, 6.344, 6.667], [6.355, 4.455, 5.303], [4.367, 0.51, 7.081], [10.299, 7.988, 12.268], [10.476, 2.046, 10.461], [6.297, 6.416, 9.091], [2.219, 2.569, 6.829], [7.271, 3.165, 5.718], [0.368, 2.802, 9.119], [5.703, 7.881, 8.915], [9.401, 7.14, 5.66], [5.075, 1.674, 7.983], [5.735, 7.638, 18.185], [9.104, 9.97, 23.499], [3.794, 7.433, 20.352], [10.48, 2.062, 20.17], [5.604, 8.506, 22.105], [6.504, 9.636, 14.714], [2.104, 0.729, 21.919], [2.105, 3.254, 22.107], [7.354, 0.763, 23.874], [5.661, 6.04, 19.472], [0.264, 7.165, 20.32], [5.566, 2.019, 18.496], [7.353, 7.387, 22.395], [3.852, 6.014, 23.866], [4.827, 4.238, 12.469], [0.964, 9.922, 17.329], [2.104, 9.971, 23.5], [3.855, 8.822, 23.926], [9.102, 0.723, 21.916], [3.514, 1.462, 17.986], [1.737, 0.676, 18.831], [8.84, 6.657, 17.992], [9.348, 3.558, 15.393], [7.456, 7.2, 20.161], [3.242, 4.718, 16.665], [3.854, 0.764, 23.87], [2.104, 8.504, 22.108], [6.252, 4.943, 17.827], [5.605, 5.98, 21.914], [0.417, 2.961, 18.46], [3.854, 2.139, 22.399], [9.104, 3.249, 22.11], [5.604, 4.723, 23.495], [7.351, 3.573, 23.925], [3.852, 7.39, 22.397], [9.221, 5.706, 19.718], [7.353, 8.821, 23.922], [4.043, 8.471, 17.211], [2.349, 3.136, 17.978], [0.355, 3.57, 23.925], [7.738, 8.174, 13.709], [5.605, 9.972, 23.499], [9.106, 8.5, 22.107], [0.351, 6.012, 23.875], [2.092, 6.47, 19.64], [2.083, 8.336, 18.51], [9.107, 5.973, 21.914], [9.047, 0.575, 19.753], [2.098, 5.978, 21.916], [3.855, 3.573, 23.925], [0.72, 4.877, 19.29], [0.222, 4.454, 14.164], [0.354, 7.384, 22.4], [4.322, 5.044, 14.949], [5.729, 0.622, 19.882], [9.781, 9.599, 18.602], [0.355, 8.82, 23.927], [7.353, 6.014, 23.866], [1.583, 4.445, 15.641], [2.104, 4.722, 23.498], [7.353, 2.136, 22.4], [7.318, 9.891, 19.502], [0.349, 8.932, 15.736], [0.354, 2.135, 22.399], [5.604, 3.256, 22.105], [7.4, 1.875, 20.314], [8.561, 1.639, 18.107], [7.32, 4.688, 20.065], [5.607, 0.73, 21.918], [9.104, 4.721, 23.499], [0.352, 0.761, 23.87], [3.141, 6.818, 16.484], [5.681, 2.776, 14.323], [9.253, 8.185, 14.963], [4.277, 2.774, 16.478], [0.131, 2.674, 13.075], [2.684, 9.827, 20.178], [7.7, 6.003, 12.345], [5.73, 10.163, 13.008], [9.531, 6.172, 14.966], [6.811, 5.177, 14.202], [8.011, 5.173, 16.241], [7.764, 8.305, 18.353], [8.91, 1.705, 16.028], [4.897, 8.544, 15.406], [4.64, 6.731, 12.434], [3.39, 7.203, 14.127], [5.769, 0.628, 15.944], [7.092, 2.876, 16.443], [4.451, 9.972, 18.792], [3.846, 1.444, 20.252], [7.217, 3.241, 18.626], [7.733, 8.522, 16.349], [3.669, 5.429, 18.731]]}, "structure_after_r2SCAN": {"cell_angstrom": [10.5, 10.5, 29.0], "elements": "O Si O O O O O O O O O O O Si Si Si O O Si Si O O O O Si Si O Si Si O Si O Si O O O O Si O Si Si O O O Si O O O O O Si O O O O O O O Si O Si O Si O O Si Si Si Si O O O O Hf O O O Hf O O O Hf O O Hf O O Hf Hf O O Hf O O O O Hf O O O O Hf Hf O Hf O Hf Hf O Hf O O O Hf O O Hf O O Hf O O O Hf Hf O Hf O O O O Hf Hf O O Hf O O O O O Hf O O O Sn O O Dy Dy O O O Dy Sn Sn O O Dy O O O O Sn O O", "tags": "1001100011101111001100100000111001101100011111010110100111100001110011001211212221112211222111111221212222212112122211212211211122122112211122211111111111111111111111", "positions_angstrom": [[8.091, -0.32, 14.798], [8.002, 7.991, 5.959], [7.133, 3.147, 7.33], [7.916, 6.562, 9.484], [1.1, 6.497, 10.58], [8.863, 3.274, 5.422], [6.727, 7.056, 5.573], [1.797, 2.548, 8.409], [2.483, 8.407, 12.746], [8.748, 3.482, 18.009], [-0.114, 0.916, 16.63], [3.029, 1.208, 6.495], [10.06, -0.085, 12.077], [5.068, 0.2, 11.612], [5.336, 1.769, 15.564], [5.142, 3.97, 13.788], [7.755, 9.486, 5.298], [6.931, 1.698, 5.073], [4.431, 5.303, 11.364], [2.682, 9.159, 11.366], [6.109, 5.636, 7.705], [7.339, 0.576, 7.434], [9.609, 5.294, 12.178], [2.779, 5.827, 8.311], [5.842, 5.8, 6.118], [6.678, 1.872, 8.201], [9.803, 2.257, 7.878], [6.895, 0.259, 5.875], [4.742, 8.997, 9.355], [1.275, 5.769, 13.232], [0.344, 6.341, 12.014], [10.271, 7.116, 8.09], [10.006, 3.238, 6.56], [1.274, 9.331, 10.568], [7.255, 3.877, 11.556], [5.298, 10.439, 5.877], [5.687, 5.6, 10.332], [7.085, 2.349, 11.227], [10.113, 4.796, 7.005], [2.876, 5.554, 6.711], [8.895, 7.682, 8.749], [7.264, 2.061, 9.645], [8.274, 1.587, 12.006], [5.64, 9.992, 10.253], [10.306, 9.103, 11.174], [0.628, 4.326, 9.503], [8.03, 8.326, 7.544], [3.077, 4.91, 10.611], [1.516, 6.285, 6.126], [3.441, 0.111, 11.531], [9.881, 1.526, 11.883], [4.183, 9.732, 8.043], [5.663, 1.678, 11.596], [0.881, 2.665, 5.91], [4.234, 6.1, 5.988], [9.294, 8.735, 9.934], [2.588, 9.766, 16.519], [3.592, 8.336, 10.269], [1.875, 5.387, 9.65], [3.01, 3.944, 6.518], [10.464, 6.344, 6.667], [6.355, 4.455, 5.303], [4.367, 0.51, 7.081], [10.179, 7.838, 12.254], [10.448, 1.906, 10.397], [6.324, 6.388, 9.081], [2.219, 2.569, 6.829], [7.271, 3.165, 5.718], [0.352, 2.746, 9.105], [5.691, 7.82, 8.859], [9.401, 7.14, 5.66], [5.075, 1.674, 7.983], [5.369, 7.079, 17.964], [8.676, 9.351, 23.231], [3.36, 6.889, 20.089], [10.082, 1.462, 19.924], [5.176, 7.887, 21.838], [6.192, 9.179, 14.575], [1.676, 0.11, 21.651], [1.677, 2.636, 21.839], [6.927, 0.144, 23.607], [5.268, 5.451, 19.222], [-0.156, 6.573, 20.054], [5.174, 1.474, 18.243], [6.925, 6.769, 22.128], [3.424, 5.395, 23.599], [4.68, 3.984, 12.252], [0.609, 9.411, 17.112], [1.677, 9.352, 23.232], [3.427, 8.203, 23.659], [8.674, 0.105, 21.648], [3.168, 0.93, 17.697], [1.383, 0.187, 18.582], [8.454, 6.077, 17.784], [9.028, 3.131, 15.165], [7.052, 6.606, 19.924], [2.938, 4.22, 16.463], [3.426, 0.145, 23.602], [1.676, 7.885, 21.84], [5.841, 4.391, 17.571], [5.177, 5.361, 21.646], [0.132, 2.385, 18.244], [3.426, 1.52, 22.132], [8.676, 2.63, 21.843], [5.176, 4.104, 23.228], [6.923, 2.955, 23.658], [3.425, 6.771, 22.129], [8.84, 5.089, 19.477], [6.925, 8.203, 23.654], [3.696, 7.959, 17.021], [2.035, 2.604, 17.735], [-0.072, 2.952, 23.658], [7.445, 7.796, 13.507], [5.177, 9.354, 23.231], [8.678, 7.882, 21.84], [-0.076, 5.393, 23.608], [1.678, 5.932, 19.363], [1.661, 7.845, 18.271], [8.68, 5.354, 21.647], [8.641, 0.021, 19.473], [1.67, 5.359, 21.649], [3.427, 2.954, 23.657], [0.353, 4.308, 19.049], [-0.066, 4.202, 14.038], [-0.074, 6.765, 22.133], [3.973, 4.598, 14.731], [5.342, 0.065, 19.626], [9.417, 9.052, 18.361], [-0.073, 8.202, 23.659], [6.926, 5.396, 23.599], [1.233, 4.074, 15.53], [1.676, 4.103, 23.231], [6.925, 1.517, 22.133], [6.923, 9.306, 19.284], [0.083, 8.452, 15.483], [-0.073, 1.517, 22.132], [5.176, 2.637, 21.837], [6.994, 1.305, 20.057], [8.094, 1.024, 17.823], [6.908, 4.096, 19.804], [5.179, 0.111, 21.65], [8.676, 4.102, 23.231], [-0.076, 0.142, 23.603], [2.816, 6.332, 16.314], [5.355, 2.389, 14.092], [8.932, 7.813, 14.778], [3.926, 2.281, 16.217], [0.078, 2.509, 12.961], [2.313, 9.284, 19.93], [7.434, 5.795, 12.285], [5.552, 9.882, 12.909], [9.159, 5.793, 14.799], [6.501, 4.82, 14.122], [7.666, 4.69, 16.042], [7.386, 7.727, 18.151], [8.579, 1.276, 15.789], [4.605, 8.083, 15.262], [4.61, 6.486, 12.428], [3.15, 6.816, 13.985], [5.437, 0.189, 15.721], [6.753, 2.409, 16.184], [4.071, 9.416, 18.564], [3.459, 0.877, 20.009], [6.83, 2.673, 18.356], [7.403, 8.008, 16.169], [3.293, 4.869, 18.521]]}, "notes_on_the_results": {"known_limit": "Where our DFT code holds a lanthanide's 4f shell in the core, it uses pslibrary's PAW files with an added f projector. That projector was set by agreement with VASP, so a repeat in VASP isn't wholly independent. "}, "run_times": ["melt and quench of 2 cells with the learned potential PET-MAD, 64 runs (166 atoms): 2,540 to 7,335 s each on 4 vCPUs (AMD EPYC, Intel Xeon).", "r²SCAN relaxation in our DFT code, 127 runs (166 atoms): 110 to 2,167 s each on 16 vCPUs (AMD EPYC, Intel Xeon).", "HSE06 single point in our DFT code, 3 runs (166 atoms): 571 to 743 s each on 16 vCPUs (AMD EPYC)."]}